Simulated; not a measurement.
{"material": "amorphous Si₆₃Al₃₇ oxynitride with 24% N", "nominal_atomic_percent": {"Al": 14.12, "N": 14.84, "O": 47.0, "Si": 24.04}, "how_its_cells_were_made": "The learned potential PET-MAD-S 1.6 cooled 6 melts of about 101 atoms (starting temperature 3500 to 4300 K) at 78 to 96 K/ps, with its pressure corrected to DFT's, to 45% of their starting temperature, and then to 300 K in a few ps. VASP, in r²SCAN+rVV10 without spin, then relaxed each glass's atoms and volume at 0 K. Springs kept the hot anions from pairing. So fast a quench leaves more disorder than a real glass has, and the composition may really crystallise or unmix.", "cells": 6, "density": {"method": "The volume that VASP's r²SCAN+rVV10 gave after the learned potential's quench.", "known_error": "It was 4% from the measured density (root mean square) in 45 oxide glasses and dense films.", "g_per_cm3": 2.68}, "thermal_conductivity": {"method": "Calculated by the harmonic theory of Allen and Feldman, in r²SCAN+rVV10 without spin, by our plane-wave PAW DFT code. That relaxed each cell's atoms again at its volume, to 0.003 eV/Å, and found its force constants by perturbation theory, at 500 eV and Γ. They were interpolated to 4×4×4 wavevectors, with the long-ranged forces of the Born charges. A mode's diffusivity sums its couplings to the others by the heat flux, and we gave that sum's delta function a Gaussian's standard deviation of 1.5 to 1.6 meV, which is four spacings of the lower half of the modes. The modes have Bose–Einstein statistics, and the structure is frozen at every temperature. Anharmonicity, the long free paths of sound waves, any electrons' heat and a film's interfaces are left out.", "known_error": "It usually reads low, and it failed its check on films. For about 55 bulk oxide glasses at room temperature, it gave a median 0.8 of the measured value, and 0.65 to 1.1 for eight in ten. About a quarter of those were measured as diffusivities, which we multiplied by our own heat capacities. For 19 oxide and nitride films the median was 0.8 too, but that range was 0.5 to 1.6, and it predicted the changes between one laboratory's films no better than assuming none. In–Zn and In–Ga–Zn oxides read 0.45 to 0.75, and no oxide of Hf or Zr could be checked. Other temperatures are nearly unchecked, and the cold values can be much lower still, as Si₃N₄'s was at 100 K.", "numerical_tests": "In tests on three to fourteen oxide cells each, other k-points, a higher cutoff or HSE06 moved the value at 300 K by under 2%. Twice the atoms moved Al₂O₃'s by 2%, and SiO₂'s by −1 ± 8%. VASP's force constants, with our own sum, agreed within 3% in two cells.", "cautions": ["Some of these results are doubtful; see the notes after them."], "at_300_k_w_per_m_k": 1.08, "its_standard_error_over_the_cells": 0.03, "by_cell_at_300_k_w_per_m_k": {"1": 1.11, "2": 1.12, "3": 1.04, "4": 1.0, "5": 1.2, "6": 1.0}, "thermal_diffusivity_at_300_k_mm2_per_s": 0.542, "by_temperature_w_per_m_k": {"100 K": 0.457, "150 K": 0.688, "200 K": 0.859, "250 K": 0.984, "300 K": 1.08, "400 K": 1.21, "500 K": 1.28, "600 K": 1.33}, "notes_on_the_results": {"cautions": ["In cell 1, halving or doubling the Gaussian changes the value at 100 K by 12%."]}}, "minimum_thermal_conductivity": {"method": "Cahill and Pohl's formula, for comparison, with the speeds of sound from Voigt's averages of VASP's r²SCAN+rVV10 elastic constants. For those a learned potential proposed how the ions follow a strain.", "known_error": "For about 75 oxides and nitrides, the value at 300 K was a median 1.0 times the measured one, and 0.7 to 1.6 for eight in ten. Such cells' Young's moduli average about a fifth under the measured ones, so the speeds are probably a tenth low.", "longitudinal_and_transverse_speeds_km_per_s": [7.58, 4.38], "at_300_k_w_per_m_k": 1.3, "at_high_temperature_w_per_m_k": 1.7}, "thermodynamics": {"method": "Our harmonic sums over the same r²SCAN+rVV10 modes of our DFT code, at constant volume.", "known_error": "They weren't checked against measurements. They leave out anharmonicity, expansion, the glass transition and the configurational entropy.", "heat_capacity_j_per_g_k": {"100 K": 0.227, "150 K": 0.386, "200 K": 0.525, "250 K": 0.643, "300 K": 0.741, "400 K": 0.886, "500 K": 0.982, "600 K": 1.05}, "vibrational_entropy_at_300_k_j_per_k_and_mole_of_atoms": 12.7, "zero_point_energy_mev_per_atom": 102.0}, "vibrations": {"method": "Our sums over the same harmonic r²SCAN+rVV10 modes and Allen–Feldman diffusivities of our DFT code, with the cells pooled. A participation ratio is 1 where all atoms share a mode's energy equally.", "known_error": "They weren't checked against measurements. In four cells of various glasses, VASP's wavenumbers agreed within about 5 cm⁻¹ (root mean square). So small a cell describes the lowest band poorly, and overstates a localised mode's participation ratio.", "columns": ["per cent of the modes", "their mean diffusivity in mm²/s", "per cent of the conductivity at 300 K", "their mean participation ratio at Γ", "per cent of the infrared intensity at Γ, by the Born charges of every cell"], "by_wavenumber_per_cm": {"0 to 100": [2.9, 1.225, 10.9, 0.42, 0.1], "100 to 200": [10.8, 0.769, 24.5, 0.47, 0.7], "200 to 300": [13.1, 0.623, 22.4, 0.47, 2.4], "300 to 400": [13.8, 0.534, 18.0, 0.48, 5.9], "400 to 500": [11.2, 0.415, 10.0, 0.46, 7.5], "500 to 600": [8.3, 0.375, 5.6, 0.39, 6.6], "600 to 700": [7.4, 0.307, 3.3, 0.33, 8.3], "700 to 800": [8.2, 0.242, 2.3, 0.29, 11.7], "800 to 900": [6.5, 0.189, 1.1, 0.2, 13.9], "900 to 1000": [5.7, 0.179, 0.7, 0.13, 17.4], "1000 to 1100": [6.8, 0.217, 0.8, 0.16, 16.0], "1100 to 1200": [4.4, 0.262, 0.4, 0.12, 7.8], "1200 to 1300": [1.0, 0.158, 0.0, 0.04, 1.6]}}, "dielectric_response": {"method": "Perturbation theory in r²SCAN+rVV10 by our DFT code, on a shifted 2×2×2 mesh, with the ions' part from the harmonic modes at Γ. One soft mode can dominate that part in a cell, so these are medians over every cell.", "known_error": "These weren't themselves checked against measurements. In 356 oxide cells both constants were a median 2% above those of a method in VASP, whose static constant erred by about 25% against measured oxides. That one was 1.6 to 1.8 times too high for five of nine films with much La or Zr, and only 0.4 to 0.6 of the four highest measured constants, those of Nb₂O₅, SrTa₂O₆, LaLuO₃ and a bismuth borate.", "electronic_dielectric_constant": 2.75, "static_dielectric_constant": 6.24, "mean_born_charges_e": {"Al": 2.71, "N": -2.09, "O": -1.78, "Si": 3.17}}, "run_times": ["r²SCAN+rVV10 relaxation, perturbation theory with a field and Allen–Feldman sums in our DFT code, 6 runs (100 to 102 atoms): 345 to 460 s each on 16 vCPUs (AMD EPYC)."]}